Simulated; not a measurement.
{"formula": "Sr5Ga2Sn", "space_group": "I4/mcm", "property": "a calculation that gave no result", "of": {"calculation": "magnetocrystalline anisotropy", "settings": {"functional": "r2SCAN", "self-consistent": false}}, "method": {"name": "magnetocrystalline anisotropy, for the crystal as relaxed in r²SCAN", "program": "dft"}, "caution": "The crystal's structure or ground state is in some doubt; see the notes after the results.", "structure": {"cell": {"a": 8.441, "c": 16.102}, "sites": [["Sr", "4c", 0, 0, 0], ["Sr", "16l", 0.1796, 0.6796, 0.1405], ["Ga", "8h", 0.3958, 0.8958, 0], ["Sn", "4a", 0, 0, 0.25]], "relaxed_in": "r²SCAN", "starting_structure": "a calculated one from the Alexandria database"}, "ground_state": {"method": "r²SCAN", "program": "dft", "energy_above_hull_meV_per_atom": 8, "magnetic_order": "ferromagnetic", "kind_of_order_is_decided_in_this_method": false}, "notes_on_the_results": {"notes": ["The anisotropy is not settled, since the spins' response to spin–orbit coupling could not be solved.", "The remaining notes are on the crystal's structure and ground state.", "The magnetic order is undecided, since the lowest states are too close to rank with confidence. DFT often gives a metal weak moments that the real one lacks, so this one's may not be real."]}, "run_times": {"this_calculation": ["r²SCAN single point with force-theorem magnetic anisotropy, stopped by an error (16 atoms, 75 k-points, spin-polarised): 73 s on 16 vCPUs (AMD EPYC)."]}}